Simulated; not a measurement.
{"formula": "WO3", "space_group": "Pbcm", "property": "point defect", "of": {"defect": "O vacancy", "site": ["O", "4d", 0.4958, 0.7374, 0.25]}, "method": {"name": "DD-RSH-CAM supercell at one k-point, with the atoms relaxed from where r²SCAN left them after a search in PBEsol, and corrected for its size, with r²SCAN's changes of energy in a larger supercell of 128 atoms", "program": "VASP 6.6.1, with our DFT code for the band gap and the permittivities, and pydefect 0.10.1 for the correction", "known_error": "Seven anion vacancies' levels were 0.2 eV from measured ones on average; those tests had no larger supercell and no relaxation in the hybrid."}, "notes": ["VASP then relaxed the perfect cell and three of the defect's structures in DD-RSH-CAM, on the same lattice. The perfect cell's atoms moved by up to 0.02 Å, which gained 0.30 eV, and the defect's structures were given the same moves beforehand. The valence-band top is the perfect cell's highest level, moved by r²SCAN's step from its k-point to the true top. The gap of 3.87 eV is DD-RSH-CAM's by our DFT code on r²SCAN's structure, plus the 0.20 eV by which relaxing widened it at the cell's k-point. These values leave out spin–orbit coupling, which narrows the ground state's gap by 0.07 eV. DD-RSH-CAM's share of exact exchange falls from 100% at short range to 19% at long range, which is the inverse of the crystal's electronic permittivity, and is half way between at 0.4 Å. Where a band edge is made of d levels whose shell isn't full, DD-RSH-CAM's gap can be far too wide: by 1 to 3 eV in the monoxides from MnO to NiO (Liu et al., 2020, J. Phys.: Condens. Matter 32, 015502). In our tests it is 0.7 eV too wide in TiO₂, whose shell is empty, and in LiCoO₂, whose cobalt has no moment, it is 6.5 eV where HSE06 gives 4.2.", "An element's sites are numbered in the order in which the structure lists them.", "The remaining notes are on the crystal's structure and ground state.", "A real form can lie above another if it is made at high pressure or temperature. DFT can also misrank two forms, as r²SCAN puts rutile above anatase, and hcp Co above bcc.", "The gap in r²SCAN is typically 20 to 30% too narrow, by our tests."], "caution": "Some of these results are doubtful; see the notes after them.", "structure": {"cell": {"a": 3.874, "b": 7.728, "c": 7.461}, "sites": [["W", "4d", 0.0495, 0.2182, 0.25], ["O", "4c", 0.9957, 0.25, 0], ["O", "4d", 0.005, 0.9905, 0.25], ["O", "4d", 0.4958, 0.7374, 0.25]], "relaxed_in": "r²SCAN", "starting_structure": "a calculated one from the Materials Project"}, "values": {"host_band_gap_eV": 3.87, "stable_charges": [2, 1, 0], "further_charges_may_be_stable": true, "transition_levels": [{"charges": "+2/+1", "above_valence_band_eV": 3.4, "below_conduction_band_eV": 0.47}, {"charges": "+1/0", "above_valence_band_eV": null, "below_conduction_band_eV": null}], "capture_of_a_carrier": {"charge_before": 1, "captures": "hole", "zero_phonon_line_eV": 3.4, "relaxation_energy_eV": 0.38, "mean_phonon_energy_meV": 98, "huang_rhys_factor": 3.9, "classical_barrier_to_nonradiative_capture_eV": 6.05, "emission_peak_if_radiative_eV": 3.02, "emission_width_at_300_K_eV": 0.46}}, "ground_state": {"method": "r²SCAN", "program": "our DFT code", "energy_above_hull_meV_per_atom": 7, "magnetic_order": "none"}, "notes_on_the_results": {"notes": ["The perfect crystal gains by a distortion that a defect or a carrier set off in another calculation, so it is probably unstable at 0 K, and these numbers are for the undistorted form.", "Charges from +2 to 0 were calculated, in a supercell of 64 atoms whose images lie 10.7 Å apart. There, at one mean-value k-point, away from Γ, VASP relaxed 19 defect structures with PBEsol, and then, with r²SCAN, the best at each charge that the defect held. A relaxation stops, often at its first step in the second functional, once it is predicted to gain under 4 meV more in the first or 8 meV in the second, and that gain is counted. One that runs out of steps may have up to 50 meV left. The size correction (after Kumagai and Oba) uses a static permittivity of 13 to over 200 by axis. Each of three sites of O had its own search through the charges. The numbers here are for the site O3, on which the defect costs least in r²SCAN, to within 0.1 eV, in mid-gap.", "With r²SCAN, VASP also relaxed the states that are stable or nearly so in a larger supercell, of 128 atoms whose images lie 13.2 Å apart, and corrected them likewise. That changed their energies by −0.25 eV at +2 and −0.04 eV at +1. DD-RSH-CAM wasn't run in that cell, and its energies at those charges are given the same changes.", "As the Fermi level rises through the gap, the defect's charge goes from +2 to +1, then 0. (+2/+1) lies 3.40 eV above the valence-band top and 0.47 eV below the conduction-band bottom. (+1/0) isn't settled: at a charge of 0, a further electron may well be held like the one before it, but this method can't show by how much. It isn't known whether the defect can turn negative.", "Counting from the valence-band top, the study from r²SCAN's energies, in HSE06's gap of 2.8 eV, has (+2/+1) shallow, about 0.016 eV from the conduction-band bottom by a hydrogen-like model; (+1/0) shallow, under 0.01 eV from the conduction-band bottom by a hydrogen-like model.", "At a charge of +2, its nearest W (at first 1.74 Å away) moves about 0.5 Å outwards. At a charge of +1, with one unpaired electron and 51% of the atoms' spin on two W, its nearest W (at first 1.74 Å away) moves about 0.5 Å outwards.", "The defect's own relaxation in DD-RSH-CAM gained 0.08 eV at +2 and 0.18 eV at +1.", "At a charge of +1 the defect can capture a hole from the valence-band top, which frees 3.40 eV. The atoms then move, by 1.1 amu^½ Å in mass-weighted distance, and give 0.38 eV to phonons, so the emission peaks at 3.02 eV. Of that relaxation, 0.14 eV is the correction for the cell's size, mostly for the ions' polarisation beyond it. The motion and its forces are only those within the cell. By the forces that set off that motion, the phonons' mean energy is 98 meV, and so the Huang–Rhys factor is 3.9. That makes the band 0.45 eV wide at half its height in the cold, and 0.46 eV at 300 K. The two states' parabolas cross 6.0 eV up, which is the classical barrier to capture without light. Any error in DD-RSH-CAM's gap passes into these energies. Stiff modes rule the phonons' mean energy, so the Huang–Rhys factor is a lower bound. This hybrid's light wasn't checked against measurement.", "The levels on the other sites are only for information, and are from r²SCAN's energies in the first supercell, counted from HSE06's valence-band top. On O2 it costs 0.01 eV more in mid-gap, and has (+2/+1) at 2.44 eV; (+1/0) not settled. On O1 it costs 0.92 eV more in mid-gap, and has (+2/+1) at 2.61 eV; (+1/0) not settled. So a lower state on another site may have been missed.", "The remaining notes are on the crystal's structure and ground state.", "The crystal's relaxation began in space group P2_1/c with 16 atoms in the primitive cell, and ended within 0.03 Å of the higher symmetry of space group Pbcm.", "The crystal lies 7 meV per atom above another structure of this formula, a measured one (COD 2106293) in space group P-1."]}, "run_times": {"this_property": ["Our DFT code, r²SCAN DFPT permittivity and Born charges with their ground state (16 atoms, 72 k-points, further k-points of its own for the field's response): 60 s on 16 vCPUs (AMD EPYC).", "Our DFT code, RPA@r²SCAN dielectric matrix at one q-point with its ground state (16 atoms, 2 k-points, 932 empty bands, 150 eV screening cutoff): 14 s on 16 vCPUs (AMD EPYC).", "Our DFT code, DD-RSH-CAM single point (16 atoms, 54 k-points): 70 s on 16 vCPUs (AMD EPYC).", "Our DFT code, DD-RSH-CAM's screened stand-in single point with band energies (16 atoms, 54 k-points, bands at 2 k-points): 81 s on 16 vCPUs (AMD EPYC).", "Our DFT code, r²SCAN single point (16 atoms, 54 k-points): 20 s on 4 vCPUs (Intel Xeon).", "Our DFT code, r²SCAN single point (16 atoms, 192 k-points): 9 s on 16 vCPUs (AMD EPYC).", "Our DFT code, HSE06 single point with band energies (16 atoms, 54 k-points, bands at 2 k-points): 53 s on 16 vCPUs (AMD EPYC).", "Our DFT code, r²SCAN single point with band energies (16 atoms, 96 k-points, bands at 4 k-points): 15 s on 4 vCPUs (Intel Xeon).", "Our DFT code, r²SCAN DFPT Γ-point phonons, permittivity and Born charges with their ground state (16 atoms, 72 k-points, further k-points of its own for the field's response): 78 s on 16 vCPUs (AMD EPYC).", "pydefect, finite-size charge corrections, 34 runs: 2 to 8 s each on 4 vCPUs, summing to 1.7 min.", "Its runs, timed or not, include those on the perfect crystal, and the semilocal search for the defect's structures."]}}